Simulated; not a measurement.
{"formula": "Zn3As2O6", "space_group": "Pbam", "property": "infrared spectrum", "method": {"name": "r²SCAN, from the harmonic vibrations at Γ and the Born charges", "program": "dft", "known_error": "In our tests of r²SCAN on 200 measured infrared and Raman lines of 41 crystals, half of the frequencies were within 1.6% and nine in ten within 7%, soft ones worst, but no intensity was compared with a measurement."}, "notes": ["By symmetry, the optical modes are 18Ag + 18B1g + 15B2g + 15B3g, seen in Raman spectra alone; 13B1u + 18B2u + 18B3u, seen in infrared spectra alone; and 14Au, seen in neither.", "Only a few kinds of bond are examined in naming a mode's motion, so it may also stretch others.", "The lines are at their harmonic, transverse frequencies. Stability away from Γ wasn't calculated. Intensities are areas, averaged over directions and for a mole of the formula as it's written. A relative one has the largest as 100, and is null where symmetry forbids the line. Brackets give the direction of the field that is absorbed. Only the main shares of the kinetic energy are given.", "The remaining notes are on the crystal's structure and ground state.", "The gap in r²SCAN is typically 20 to 30% too narrow, by our tests."], "structure": {"cell": {"a": 6.139, "b": 14.375, "c": 7.818}, "sites": [["Zn", "4e", 0, 0, 0.1852], ["Zn", "8i", 0.067, 0.2217, 0.2844], ["As", "4g", 0.0885, 0.6254, 0], ["As", "4h", 0.2268, 0.4017, 0.5], ["O", "4g", 0.1657, 0.0614, 0], ["O", "4h", 0.164, 0.2812, 0.5], ["O", "8i", 0.0863, 0.8957, 0.3261], ["O", "8i", 0.1524, 0.6998, 0.1748]], "relaxed_in": "r²SCAN", "starting_structure": "a measured one from the Crystallography Open Database"}, "values": {"infrared_active_lines": 49, "strongest_line_cm-1": 670, "its_intensity_km_per_mol": 773, "total_intensity_km_per_mol": 5659, "highest_polar_longitudinal_frequency_cm-1": 782, "lines": [{"frequency_cm-1": 26, "symmetry": "B2g", "relative_intensity": null, "raman_active": true, "kinetic_energy": "Zn 48%, As 33%, O 19%"}, {"frequency_cm-1": 47, "symmetry": "Ag", "relative_intensity": null, "raman_active": true, "kinetic_energy": "Zn 50%, As 28%, O 21%"}, {"frequency_cm-1": 57, "symmetry": "B2u (∥ b)", "relative_intensity": 0, "raman_active": false, "kinetic_energy": "Zn 44%, As 40%, O 16%"}, {"frequency_cm-1": 59, "symmetry": "B2g", "relative_intensity": null, "raman_active": true, "kinetic_energy": "Zn 48%, O 47%"}, {"frequency_cm-1": 62, "symmetry": "B3g", "relative_intensity": null, "raman_active": true, "kinetic_energy": "Zn 50%, O 30%, As 20%"}, {"frequency_cm-1": 66, "symmetry": "B1u (∥ c)", "relative_intensity": 0, "raman_active": false, "kinetic_energy": "Zn 72%, O 23%"}, {"frequency_cm-1": 67, "symmetry": "B3u (∥ a)", "relative_intensity": 0, "raman_active": false, "kinetic_energy": "Zn 49%, As 34%, O 17%"}, {"frequency_cm-1": 69, "symmetry": "Au", "relative_intensity": null, "raman_active": false, "kinetic_energy": "Zn 39%, O 35%, As 26%"}, {"frequency_cm-1": 81, "symmetry": "Ag", "relative_intensity": null, "raman_active": true, "kinetic_energy": "As 49%, Zn 29%, O 22%"}, {"frequency_cm-1": 82, "symmetry": "B3g", "relative_intensity": null, "raman_active": true, "kinetic_energy": "O 50%, Zn 34%, As 16%"}, {"frequency_cm-1": 85, "symmetry": "Au", "relative_intensity": null, "raman_active": false, "kinetic_energy": "Zn 57%, O 29%"}, {"frequency_cm-1": 86, "symmetry": "B1u (∥ c)", "relative_intensity": 0, "raman_active": false, "kinetic_energy": "O 81%"}, {"frequency_cm-1": 90, "symmetry": "B1g", "relative_intensity": null, "raman_active": true, "kinetic_energy": "As 41%, Zn 33%, O 25%"}, {"frequency_cm-1": 92, "symmetry": "B2g", "relative_intensity": null, "raman_active": true, "kinetic_energy": "Zn 85%"}, {"frequency_cm-1": 97, "symmetry": "B3u (∥ a)", "relative_intensity": 0, "raman_active": false, "kinetic_energy": "As 46%, Zn 38%, O 15%"}, {"frequency_cm-1": 97, "symmetry": "B3g", "relative_intensity": null, "raman_active": true, "kinetic_energy": "Zn 74%"}, {"frequency_cm-1": 101, "symmetry": "Au", "relative_intensity": null, "raman_active": false, "kinetic_energy": "Zn 71%, As 16%"}, {"frequency_cm-1": 101, "symmetry": "B2g", "relative_intensity": null, "raman_active": true, "kinetic_energy": "O 51%, Zn 37%"}, {"frequency_cm-1": 101, "symmetry": "B1g", "relative_intensity": null, "raman_active": true, "kinetic_energy": "As 52%, Zn 30%, O 18%"}, {"frequency_cm-1": 112, "symmetry": "B2g", "relative_intensity": null, "raman_active": true, "kinetic_energy": "Zn 71%, O 27%"}, {"frequency_cm-1": 114, "symmetry": "Ag", "relative_intensity": null, "raman_active": true, "kinetic_energy": "Zn 44%, As 33%, O 23%"}, {"frequency_cm-1": 115, "symmetry": "B3g", "relative_intensity": null, "raman_active": true, "kinetic_energy": "O 45%, Zn 44%"}, {"frequency_cm-1": 118, "symmetry": "B3g", "relative_intensity": null, "raman_active": true, "kinetic_energy": "O 49%, Zn 31%, As 20%"}, {"frequency_cm-1": 119, "symmetry": "B2u (∥ b)", "relative_intensity": 3, "raman_active": false, "kinetic_energy": "As 51%, O 32%, Zn 17%"}, {"frequency_cm-1": 119, "symmetry": "Au", "relative_intensity": null, "raman_active": false, "kinetic_energy": "O 52%, As 32%, Zn 16%"}, {"frequency_cm-1": 120, "symmetry": "B1g", "relative_intensity": null, "raman_active": true, "kinetic_energy": "As 48%, O 35%, Zn 17%"}, {"frequency_cm-1": 120, "symmetry": "B2u (∥ b)", "relative_intensity": 0, "raman_active": false, "kinetic_energy": "As 42%, Zn 39%, O 19%"}, {"frequency_cm-1": 122, "symmetry": "B3u (∥ a)", "relative_intensity": 6, "raman_active": false, "kinetic_energy": "O 51%, As 26%, Zn 24%"}, {"frequency_cm-1": 125, "symmetry": "Au", "relative_intensity": null, "raman_active": false, "kinetic_energy": "O 84%"}, {"frequency_cm-1": 127, "symmetry": "B3u (∥ a)", "relative_intensity": 0, "raman_active": false, "kinetic_energy": "O 43%, Zn 30%, As 28%"}, {"frequency_cm-1": 127, "symmetry": "Ag", "relative_intensity": null, "raman_active": true, "kinetic_energy": "O 55%, As 35%"}, {"frequency_cm-1": 133, "symmetry": "Ag", "relative_intensity": null, "raman_active": true, "kinetic_energy": "O 53%, As 36%"}, {"frequency_cm-1": 138, "symmetry": "B1g", "relative_intensity": null, "raman_active": true, "kinetic_energy": "As 44%, O 35%, Zn 21%"}, {"frequency_cm-1": 139, "symmetry": "B1u (∥ c)", "relative_intensity": 0, "raman_active": false, "kinetic_energy": "Zn 86%"}, {"frequency_cm-1": 143, "symmetry": "B1u (∥ c)", "relative_intensity": 0, "raman_active": false, "kinetic_energy": "Zn 63%, O 26%"}, {"frequency_cm-1": 144, "symmetry": "B3u (∥ a)", "relative_intensity": 0, "raman_active": false, "kinetic_energy": "Zn 53%, As 28%, O 19%"}, {"frequency_cm-1": 146, "symmetry": "B3g", "relative_intensity": null, "raman_active": true, "kinetic_energy": "Zn 47%, O 32%, As 21%"}, {"frequency_cm-1": 147, "symmetry": "B2g", "relative_intensity": null, "raman_active": true, "kinetic_energy": "O 46%, Zn 32%, As 22%"}, {"frequency_cm-1": 149, "symmetry": "B3g", "relative_intensity": null, "raman_active": true, "kinetic_energy": "Zn 65%, O 21%"}, {"frequency_cm-1": 152, "symmetry": "B2u (∥ b)", "relative_intensity": 0, "raman_active": false, "kinetic_energy": "Zn 49%, As 27%, O 24%"}, {"frequency_cm-1": 161, "symmetry": "B1u (∥ c)", "relative_intensity": 13, "raman_active": false, "kinetic_energy": "O 85%"}, {"frequency_cm-1": 168, "symmetry": "B2g", "relative_intensity": null, "raman_active": true, "kinetic_energy": "O 45%, Zn 37%, As 18%"}, {"frequency_cm-1": 169, "symmetry": "Au", "relative_intensity": null, "raman_active": false, "kinetic_energy": "Zn 58%, O 28%"}, {"frequency_cm-1": 179, "symmetry": "B1g", "relative_intensity": null, "raman_active": true, "kinetic_energy": "Zn 53%, As 30%, O 17%"}, {"frequency_cm-1": 182, "symmetry": "B3u (∥ a)", "relative_intensity": 4, "raman_active": false, "kinetic_energy": "Zn 63%, O 30%"}, {"frequency_cm-1": 186, "symmetry": "B2u (∥ b)", "relative_intensity": 3, "raman_active": false, "kinetic_energy": "Zn 42%, O 40%, As 17%"}, {"frequency_cm-1": 189, "symmetry": "B2u (∥ b)", "relative_intensity": 0, "raman_active": false, "kinetic_energy": "Zn 52%, O 35%"}, {"frequency_cm-1": 189, "symmetry": "Ag", "relative_intensity": null, "raman_active": true, "kinetic_energy": "Zn 38%, O 33%, As 29%"}, {"frequency_cm-1": 194, "symmetry": "B1g", "relative_intensity": null, "raman_active": true, "kinetic_energy": "O 54%, Zn 35%"}, {"frequency_cm-1": 195, "symmetry": "B3u (∥ a)", "relative_intensity": 1, "raman_active": false, "kinetic_energy": "Zn 47%, O 35%, As 19%"}, {"frequency_cm-1": 200, "symmetry": "B1u (∥ c)", "relative_intensity": 1, "raman_active": false, "kinetic_energy": "As 69%, Zn 16%"}, {"frequency_cm-1": 213, "symmetry": "Ag", "relative_intensity": null, "raman_active": true, "kinetic_energy": "Zn 70%, As 16%"}, {"frequency_cm-1": 220, "symmetry": "B2g", "relative_intensity": null, "raman_active": true, "kinetic_energy": "As 49%, Zn 42%"}, {"frequency_cm-1": 237, "symmetry": "B1g", "relative_intensity": null, "raman_active": true, "kinetic_energy": "Zn 54%, O 34%"}, {"frequency_cm-1": 237, "symmetry": "Ag", "relative_intensity": null, "raman_active": true, "kinetic_energy": "Zn 54%, O 36%"}, {"frequency_cm-1": 238, "symmetry": "B2u (∥ b)", "relative_intensity": 3, "raman_active": false, "kinetic_energy": "Zn 51%, O 41%"}, {"frequency_cm-1": 243, "symmetry": "B3u (∥ a)", "relative_intensity": 17, "raman_active": false, "kinetic_energy": "Zn 54%, O 31%"}, {"frequency_cm-1": 246, "symmetry": "B2u (∥ b)", "relative_intensity": 13, "raman_active": false, "kinetic_energy": "Zn 62%, O 20%, As 18%"}, {"frequency_cm-1": 246, "symmetry": "B2g", "relative_intensity": null, "raman_active": true, "kinetic_energy": "Zn 64%, As 26%"}, {"frequency_cm-1": 250, "symmetry": "B1u (∥ c)", "relative_intensity": 8, "raman_active": false, "kinetic_energy": "Zn 54%, As 37%"}, {"frequency_cm-1": 252, "symmetry": "Au", "relative_intensity": null, "raman_active": false, "kinetic_energy": "Zn 53%, As 37%"}, {"frequency_cm-1": 265, "symmetry": "B1g", "relative_intensity": null, "raman_active": true, "kinetic_energy": "Zn 61%, O 23%, As 16%"}, {"frequency_cm-1": 266, "symmetry": "B3g", "relative_intensity": null, "raman_active": true, "kinetic_energy": "Zn 61%, As 30%"}, {"frequency_cm-1": 281, "symmetry": "B3g", "relative_intensity": null, "raman_active": true, "kinetic_energy": "Zn 72%, As 23%"}, {"frequency_cm-1": 283, "symmetry": "B3u (∥ a)", "relative_intensity": 2, "raman_active": false, "kinetic_energy": "O 35%, As 35%, Zn 30%"}, {"frequency_cm-1": 286, "symmetry": "Au", "relative_intensity": null, "raman_active": false, "kinetic_energy": "Zn 70%, As 26%"}, {"frequency_cm-1": 291, "symmetry": "B2u (∥ b)", "relative_intensity": 3, "raman_active": false, "kinetic_energy": "O 56%, As 25%, Zn 19%"}, {"frequency_cm-1": 292, "symmetry": "Ag", "relative_intensity": null, "raman_active": true, "kinetic_energy": "O 49%, As 27%, Zn 24%"}, {"frequency_cm-1": 293, "symmetry": "B1g", "relative_intensity": null, "raman_active": true, "kinetic_energy": "O 49%, Zn 25%, As 25%"}, {"frequency_cm-1": 294, "symmetry": "B3u (∥ a)", "relative_intensity": 0, "raman_active": false, "kinetic_energy": "O 61%, As 26%"}, {"frequency_cm-1": 296, "symmetry": "B2u (∥ b)", "relative_intensity": 5, "raman_active": false, "kinetic_energy": "O 47%, Zn 27%, As 26%"}, {"frequency_cm-1": 297, "symmetry": "Ag", "relative_intensity": null, "raman_active": true, "kinetic_energy": "O 42%, As 35%, Zn 23%"}, {"frequency_cm-1": 304, "symmetry": "B3u (∥ a)", "relative_intensity": 1, "raman_active": false, "kinetic_energy": "O 59%, As 21%, Zn 20%"}, {"frequency_cm-1": 313, "symmetry": "Ag", "relative_intensity": null, "raman_active": true, "kinetic_energy": "O 63%, As 23%"}, {"frequency_cm-1": 314, "symmetry": "B1g", "relative_intensity": null, "raman_active": true, "kinetic_energy": "O 61%, As 21%, Zn 18%"}, {"frequency_cm-1": 318, "symmetry": "B2u (∥ b)", "relative_intensity": 3, "raman_active": false, "kinetic_energy": "O 63%, As 28%"}, {"frequency_cm-1": 324, "symmetry": "B1g", "relative_intensity": null, "raman_active": true, "kinetic_energy": "O 63%, As 28%"}, {"frequency_cm-1": 330, "symmetry": "B3u (∥ a)", "relative_intensity": 2, "raman_active": false, "kinetic_energy": "O 55%, As 28%, Zn 17%"}, {"frequency_cm-1": 333, "symmetry": "B2u (∥ b)", "relative_intensity": 0, "raman_active": false, "kinetic_energy": "O 49%, Zn 33%, As 17%"}, {"frequency_cm-1": 334, "symmetry": "Ag", "relative_intensity": null, "raman_active": true, "kinetic_energy": "O 54%, As 28%, Zn 19%"}, {"frequency_cm-1": 338, "symmetry": "B1g", "relative_intensity": null, "raman_active": true, "kinetic_energy": "O 43%, Zn 33%, As 24%"}, {"frequency_cm-1": 420, "symmetry": "B2g", "relative_intensity": null, "raman_active": true, "kinetic_energy": "O 87%"}, {"frequency_cm-1": 420, "symmetry": "B3g", "relative_intensity": null, "raman_active": true, "kinetic_energy": "O 92%"}, {"frequency_cm-1": 439, "symmetry": "Au", "relative_intensity": null, "raman_active": false, "kinetic_energy": "O 86%"}, {"frequency_cm-1": 440, "symmetry": "B1u (∥ c)", "relative_intensity": 44, "raman_active": false, "kinetic_energy": "O 83%, Zn 16%"}, {"frequency_cm-1": 466, "symmetry": "B2g", "relative_intensity": null, "raman_active": true, "kinetic_energy": "O 88%"}, {"frequency_cm-1": 477, "symmetry": "B3g", "relative_intensity": null, "raman_active": true, "kinetic_energy": "O 90%"}, {"frequency_cm-1": 481, "symmetry": "B1u (∥ c)", "relative_intensity": 24, "raman_active": false, "kinetic_energy": "O 91%"}, {"frequency_cm-1": 491, "symmetry": "Au", "relative_intensity": null, "raman_active": false, "kinetic_energy": "O 95%"}, {"frequency_cm-1": 521, "symmetry": "B2g", "relative_intensity": null, "raman_active": true, "kinetic_energy": "O 88%"}, {"frequency_cm-1": 523, "symmetry": "B1u (∥ c)", "relative_intensity": 51, "raman_active": false, "kinetic_energy": "O 88%"}, {"frequency_cm-1": 528, "symmetry": "B3u (∥ a)", "relative_intensity": 65, "raman_active": false, "kinetic_energy": "O 85%"}, {"frequency_cm-1": 531, "symmetry": "Ag", "relative_intensity": null, "raman_active": true, "kinetic_energy": "O 86%"}, {"frequency_cm-1": 542, "symmetry": "Au", "relative_intensity": null, "raman_active": false, "kinetic_energy": "O 94%"}, {"frequency_cm-1": 542, "symmetry": "B3g", "relative_intensity": null, "raman_active": true, "kinetic_energy": "O 96%"}, {"frequency_cm-1": 543, "symmetry": "B2u (∥ b)", "relative_intensity": 39, "raman_active": false, "kinetic_energy": "O 89%"}, {"frequency_cm-1": 544, "symmetry": "B2g", "relative_intensity": null, "raman_active": true, "kinetic_energy": "O 91%"}, {"frequency_cm-1": 550, "symmetry": "B1u (∥ c)", "relative_intensity": 54, "raman_active": false, "kinetic_energy": "O 91%"}, {"frequency_cm-1": 550, "symmetry": "B1g", "relative_intensity": null, "raman_active": true, "kinetic_energy": "O 92%"}, {"frequency_cm-1": 551, "symmetry": "B3g", "relative_intensity": null, "raman_active": true, "kinetic_energy": "O 91%"}, {"frequency_cm-1": 558, "symmetry": "B2u (∥ b)", "relative_intensity": 55, "raman_active": false, "kinetic_energy": "O 88%"}, {"frequency_cm-1": 560, "symmetry": "Au", "relative_intensity": null, "raman_active": false, "kinetic_energy": "O 93%"}, {"frequency_cm-1": 567, "symmetry": "B3u (∥ a)", "relative_intensity": 3, "raman_active": false, "kinetic_energy": "O 87%"}, {"frequency_cm-1": 575, "symmetry": "Ag", "relative_intensity": null, "raman_active": true, "kinetic_energy": "O 91%"}, {"frequency_cm-1": 595, "symmetry": "B1g", "relative_intensity": null, "raman_active": true, "kinetic_energy": "O 91%"}, {"frequency_cm-1": 628, "symmetry": "B3u (∥ a)", "relative_intensity": 54, "raman_active": false, "kinetic_energy": "O 86%", "motion": "stretches As–O"}, {"frequency_cm-1": 638, "symmetry": "B2u (∥ b)", "relative_intensity": 69, "raman_active": false, "kinetic_energy": "O 88%", "motion": "stretches As–O"}, {"frequency_cm-1": 643, "symmetry": "Ag", "relative_intensity": null, "raman_active": true, "kinetic_energy": "O 86%", "motion": "stretches As–O"}, {"frequency_cm-1": 645, "symmetry": "B2g", "relative_intensity": null, "raman_active": true, "kinetic_energy": "O 90%", "motion": "stretches As–O"}, {"frequency_cm-1": 652, "symmetry": "B3g", "relative_intensity": null, "raman_active": true, "kinetic_energy": "O 88%", "motion": "stretches As–O"}, {"frequency_cm-1": 654, "symmetry": "Au", "relative_intensity": null, "raman_active": false, "kinetic_energy": "O 88%", "motion": "stretches As–O"}, {"frequency_cm-1": 656, "symmetry": "B3g", "relative_intensity": null, "raman_active": true, "kinetic_energy": "O 89%", "motion": "stretches As–O"}, {"frequency_cm-1": 665, "symmetry": "B2u (∥ b)", "relative_intensity": 34, "raman_active": false, "kinetic_energy": "O 89%", "motion": "stretches As–O"}, {"frequency_cm-1": 669, "symmetry": "B1g", "relative_intensity": null, "raman_active": true, "kinetic_energy": "O 88%", "motion": "stretches As–O"}, {"frequency_cm-1": 670, "symmetry": "B1u (∥ c)", "relative_intensity": 100, "raman_active": false, "kinetic_energy": "O 93%", "motion": "stretches As–O"}, {"frequency_cm-1": 686, "symmetry": "Au", "relative_intensity": null, "raman_active": false, "kinetic_energy": "O 90%", "motion": "stretches As–O"}, {"frequency_cm-1": 711, "symmetry": "B2g", "relative_intensity": null, "raman_active": true, "kinetic_energy": "O 88%", "motion": "stretches As–O"}, {"frequency_cm-1": 711, "symmetry": "B3u (∥ a)", "relative_intensity": 0, "raman_active": false, "kinetic_energy": "O 86%", "motion": "stretches As–O"}, {"frequency_cm-1": 720, "symmetry": "B1u (∥ c)", "relative_intensity": 2, "raman_active": false, "kinetic_energy": "O 87%", "motion": "stretches As–O"}, {"frequency_cm-1": 742, "symmetry": "Ag", "relative_intensity": null, "raman_active": true, "kinetic_energy": "O 89%", "motion": "stretches As–O"}, {"frequency_cm-1": 745, "symmetry": "B3u (∥ a)", "relative_intensity": 27, "raman_active": false, "kinetic_energy": "O 91%", "motion": "stretches As–O"}, {"frequency_cm-1": 751, "symmetry": "B2u (∥ b)", "relative_intensity": 2, "raman_active": false, "kinetic_energy": "O 91%", "motion": "stretches As–O"}, {"frequency_cm-1": 757, "symmetry": "B1g", "relative_intensity": null, "raman_active": true, "kinetic_energy": "O 88%", "motion": "stretches As–O"}, {"frequency_cm-1": 762, "symmetry": "Ag", "relative_intensity": null, "raman_active": true, "kinetic_energy": "O 90%", "motion": "stretches As–O"}, {"frequency_cm-1": 765, "symmetry": "B2u (∥ b)", "relative_intensity": 5, "raman_active": false, "kinetic_energy": "O 91%", "motion": "stretches As–O"}, {"frequency_cm-1": 766, "symmetry": "B3u (∥ a)", "relative_intensity": 9, "raman_active": false, "kinetic_energy": "O 91%", "motion": "stretches As–O"}, {"frequency_cm-1": 769, "symmetry": "B1g", "relative_intensity": null, "raman_active": true, "kinetic_energy": "O 90%", "motion": "stretches As–O"}, {"frequency_cm-1": 801, "symmetry": "B1g", "relative_intensity": null, "raman_active": true, "kinetic_energy": "O 92%", "motion": "stretches As–O"}, {"frequency_cm-1": 801, "symmetry": "Ag", "relative_intensity": null, "raman_active": true, "kinetic_energy": "O 92%", "motion": "stretches As–O"}]}, "ground_state": {"method": "r²SCAN", "program": "dft", "energy_above_hull_meV_per_atom": 0, "magnetic_order": "none"}, "notes_on_the_results": {"notes": ["The Born charges, as means over directions and each element's atoms, are 2.15 for Zn, 2.30 for As and −1.84 for O. A line's dipole needn't follow from the mean Born charges, since their principal values run from 1.68 to 2.54 for Zn, from 1.51 to 2.79 for As and from −3.18 to −0.88 for O."]}, "run_times": {"this_property": ["r²SCAN DFPT Γ-point phonons, permittivity and Born charges with their ground state (44 atoms, 18 k-points, further k-points of its own for the field's response): 9 s on one H100 GPU."]}}